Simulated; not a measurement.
{"formula": "Au8ZnIn2", "space_group": "Immm", "property": "electric field gradients and quadrupole couplings", "method": {"name": "r²SCAN", "program": "dft", "known_error": "These runs use's own PAW data, which differ from the ground state's."}, "notes": ["The gradients are for atoms at rest. Vzz is the tensor's principal value of largest size. A coupling is the size of eQVzz/h, for the isotope's tabulated quadrupole moment Q (Stone, IAEA, INDC(NDS)-0833, 2021). A site's number counts its element's sites in the structure's order.", "Spin–orbit coupling is left out, which can move the gradients at and beside Au and In. In our tests it moved some heavy elements' by next to nothing, and Bi's in Bi₂Se₃ by over half."], "caution": "Some of these results are doubtful; see the notes after them.", "structure": {"cell": {"a": 4.317, "b": 7.479, "c": 12.824}, "sites": [["Au", "4g", 0, 0.2196, 0], ["Au", "4i", 0, 0, 0.1907], ["Au", "8l", 0, 0.2526, 0.3537], ["Zn", "2b", 0, 0.5, 0.5], ["In", "4j", 0.5, 0, 0.3497]], "relaxed_in": "r²SCAN", "starting_structure": "a calculated one from the Alexandria database"}, "values": {"sites": {"Au1": {"Vzz_1e21_V_per_m2": 13.3, "asymmetry": 0.25, "Vzz_axis": "along b", "isotope": "197Au", "quadrupole_coupling_size_MHz": 177, "highest_NQR_line_MHz": 89.2}, "Au2": {"Vzz_1e21_V_per_m2": 4.7, "asymmetry": 0.87, "Vzz_axis": "along a", "isotope": "197Au", "quadrupole_coupling_size_MHz": 62.2, "highest_NQR_line_MHz": 34.8}, "Au3": {"Vzz_1e21_V_per_m2": 11.3, "asymmetry": 0.14, "Vzz_axis": "at 85° to its shortest bond (to Zn)", "isotope": "197Au", "quadrupole_coupling_size_MHz": 150, "highest_NQR_line_MHz": 75.0}, "Zn": {"Vzz_1e21_V_per_m2": -3.11, "asymmetry": 0.64, "isotope": "67Zn", "quadrupole_coupling_size_MHz": 9.18, "highest_NQR_line_MHz": 2.58}, "In": {"Vzz_1e21_V_per_m2": 6.08, "asymmetry": 0.31, "isotope": "115In", "quadrupole_coupling_size_MHz": 113, "highest_NQR_line_MHz": 18.8}}}, "ground_state": {"method": "r²SCAN", "program": "dft", "energy_above_hull_meV_per_atom": 16, "magnetic_order": "none"}, "notes_on_the_results": {"notes": ["At Au1, a coarser mesh of k-points changes the gradient by 6%.", "At Au2, a coarser mesh of k-points changes the gradient by 11%.", "By Löwdin's projections in the DFT code, Au1's d orbitals hold 9.73 electrons, and dxy + dx²−y² − (dxz + dyz)/2 − dz² is 0.00, with z along the axis of Vzz; Au2's d orbitals hold 9.74 electrons, and dxy + dx²−y² − (dxz + dyz)/2 − dz² is 0.00, with z along the axis of Vzz; Au3's d orbitals hold 9.74 electrons, and dxy + dx²−y² − (dxz + dyz)/2 − dz² is −0.03, with z along the axis of Vzz. These counts move charge from anions to cations, so they compare only between sites with like neighbours, and to about 0.03 electron. A positive imbalance makes Vzz more positive, but uneven p orbitals, which aren't counted, often outweigh it.", "The gradient at Au1, Au2 and Au3 is less sure than the known error says. Those of linear gold(I) were 11 to 38% too small, and those of square-planar gold(III) up to 1.9 mm/s off, most of all where the measured one is near zero.", "At Zn and In, a coarser mesh of k-points may change the gradient by up to a quarter, or by 0.04 × 10²¹ V/m² where it is small.", "Where the asymmetry is near 1, Vzz's sign and axis say little.", "The remaining notes are on the crystal's structure and ground state.", "The crystal's relaxation moved far from the starting structure."]}, "run_times": {"this_property": ["r²SCAN single point with electric field gradients (11 atoms, 960 k-points): 2.0 min on 4 vCPUs (Intel Xeon).", "r²SCAN single point with electric field gradients on a coarser k-mesh as a check (11 atoms, 480 k-points): 62 s on 4 vCPUs (Intel Xeon).", "r²SCAN single point (11 atoms, 432 k-points): 42 s on 4 vCPUs (AMD EPYC).", "Together these used 15 vCPU-minutes."]}}